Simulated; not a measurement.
{"material": "amorphous Sb₂₃Te₃₉Se₃₈", "nominal_atomic_percent": {"Sb": 23.0, "Se": 38.0, "Te": 39.0}, "how_its_cells_were_made": "A learned potential (a NEP) cooled 6 melts of about 100 atoms (starting temperature 1200 K) at 0.7 to 2.1 K/ps, under 0.3 GPa, and another, PET-MAD, annealed them. VASP, in r²SCAN+rVV10 without spin, then relaxed each glass's atoms and volume at 0 K. The melts were cooled under a load, which was chosen to bring six trial glasses near their measured densities. So fast a quench leaves more disorder than a real glass has, and the composition may really crystallise or unmix.", "cell": "Number 1 of 6. One cell's values scatter about the glass's.", "atoms_in_the_cell": {"Sb": 22, "Se": 37, "Te": 38}, "structure": {"method": "A learned potential's quench, last relaxed in r²SCAN+rVV10 by our DFT code.", "cubic_cell_side_angstrom": 14.889, "positions_angstrom": {"Sb": [[5.57, 2.46, 4.88], [1.88, 12.97, 12.46], [1.64, 5.92, 1.96], [7.34, 13.45, 8.74], [7.25, 6.45, 13.59], [3.97, 8.68, 2.75], [9.62, 10.37, 8.61], [14.8, 3.9, 6.16], [14.02, 11.12, 1.66], [0.02, 1.2, 10.38], [10.17, 3.25, 13.68], [14.74, 0.61, 3.04], [12.25, 6.51, 0.43], [12.44, 3.99, 9.41], [8.4, 4.0, 2.09], [0.02, 12.19, 8.94], [7.22, 13.84, 4.67], [7.58, 5.73, 5.56], [4.52, 10.28, 11.91], [10.55, 8.47, 5.17], [12.67, 8.41, 8.02], [2.47, 8.72, 9.31]], "Se": [[10.58, 0.84, 12.83], [10.44, 2.49, 1.29], [12.75, 8.0, 2.42], [7.46, 1.18, 3.42], [9.05, 6.54, 11.69], [12.7, 13.12, 7.9], [5.79, 4.88, 3.79], [4.67, 4.26, 0.1], [11.94, 10.14, 9.78], [3.54, 7.29, 0.63], [8.96, 6.21, 0.79], [12.39, 0.99, 4.13], [9.67, 4.91, 4.17], [1.7, 7.81, 3.75], [0.05, 7.08, 0.07], [9.59, 12.76, 9.73], [5.34, 12.85, 12.29], [11.64, 8.25, 13.33], [14.38, 13.09, 11.35], [8.59, 14.53, 6.75], [4.9, 14.33, 5.81], [10.53, 10.85, 6.15], [12.25, 3.77, 6.73], [13.73, 6.98, 9.86], [2.59, 1.3, 11.2], [14.44, 2.8, 1.55], [11.85, 1.44, 9.8], [0.12, 3.73, 9.68], [1.9, 10.4, 13.17], [6.85, 9.97, 10.28], [1.04, 1.8, 5.07], [1.12, 13.95, 14.76], [0.79, 9.1, 7.24], [3.3, 11.17, 9.74], [14.25, 5.56, 4.19], [9.12, 10.79, 12.3], [2.83, 10.89, 2.0]], "Te": [[9.96, 7.11, 7.63], [11.51, 13.5, 4.41], [6.71, 10.1, 5.98], [6.44, 7.6, 9.56], [2.22, 3.53, 13.96], [1.3, 5.91, 12.91], [1.49, 14.31, 7.71], [10.54, 13.21, 1.81], [12.8, 3.99, 12.83], [13.36, 13.68, 0.53], [6.59, 3.8, 12.71], [3.47, 2.0, 2.73], [8.22, 14.77, 12.78], [8.63, 4.16, 10.71], [5.06, 8.14, 6.96], [3.4, 14.1, 3.77], [10.91, 12.31, 13.32], [5.77, 4.1, 8.83], [12.63, 0.76, 7.39], [6.07, 9.9, 0.1], [4.37, 6.99, 11.32], [2.35, 11.33, 4.47], [3.49, 3.44, 7.36], [0.37, 8.86, 11.3], [11.34, 10.39, 2.13], [3.66, 14.8, 9.31], [5.23, 1.81, 0.55], [13.01, 10.4, 13.42], [12.65, 4.09, 2.78], [14.45, 12.14, 4.39], [7.94, 8.64, 3.97], [14.41, 1.76, 13.21], [5.76, 12.59, 14.82], [0.86, 6.52, 7.55], [7.74, 3.25, 7.02], [7.16, 0.9, 10.44], [2.9, 5.63, 5.69], [8.8, 9.25, 14.33]]}}, "density": {"method": "The volume that VASP's r²SCAN+rVV10 gave after the learned potential's quench.", "known_error": "It was about 4% under the measured density in 32 chalcogenide glasses and films.", "g_per_cm3": 5.26}, "thermal_conductivity": {"method": "Calculated by the harmonic theory of Allen and Feldman, in r²SCAN+rVV10 without spin, by our plane-wave PAW DFT code. That relaxed the cell's atoms again at its volume, to 0.003 eV/Å, and found its force constants by perturbation theory, at 300 eV and Γ. They were interpolated to 4×4×4 wavevectors, with the long-ranged forces of the Born charges. A mode's diffusivity sums its couplings to the others by the heat flux, and we gave that sum's delta function a Gaussian's standard deviation of 0.29 meV, which is four spacings of the lower half of the modes. The modes have Bose–Einstein statistics, and the structure is frozen at every temperature. Anharmonicity, the long free paths of sound waves, any electrons' heat and a film's interfaces are left out.", "known_error": "It usually reads low, and it failed its check on changes. For about 35 chalcogenide glasses and films at room temperature, it gave a median of about 0.75 of the measured value, and 0.6 to 1.15 for eight in ten. Most bulk selenides read about 0.7, as did Ge₂Sb₂Te₅, the best-measured film, while one laboratory's films and two Te-rich glasses mostly read high. It followed the changes among bulk Ge–Ga–Se glasses, but among like tellurides it did worse than assuming none. Other temperatures are unchecked, and many such glasses soften or crystallise below 600 K.", "at_300_k_w_per_m_k": 0.143, "along_x_y_and_z_at_300_k_w_per_m_k": [0.142, 0.148, 0.138], "by_temperature_w_per_m_k": {"100 K": 0.132, "150 K": 0.138, "200 K": 0.141, "250 K": 0.142, "300 K": 0.143, "400 K": 0.143, "500 K": 0.144, "600 K": 0.144}}, "dielectric_response": {"method": "Perturbation theory in r²SCAN+rVV10 by our DFT code, on one shifted k-point, with the ions' part from the harmonic modes at Γ. One soft mode can dominate that part in a cell.", "known_error": "These weren't checked against measurements, and defect levels in a quenched cell's gap can inflate them. In 99 chalcogenide cells the electronic constant was a median 6% above that of a method in VASP, and the static one 9%. In this cell, the program warned that the k-points may be too few for this response.", "electronic_dielectric_constant": 12.5, "static_dielectric_constant": 42.3, "mean_born_charges_e": {"Sb": 3.14, "Se": -1.88, "Te": 0.02}}, "notes_on_the_results": {"remarks": ["1 of the 6 melts showed Bragg peaks at first, and ended amorphous only when cooled again, faster."]}, "run_times": ["r²SCAN+rVV10 relaxation, perturbation theory with a field and Allen–Feldman sums in our DFT code (97 atoms): 1,524 s on 16 vCPUs (AMD EPYC)."]}